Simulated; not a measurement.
{"material": "amorphous P₀.₉Mg₀.₁O₂.₃₅ on GaN", "family": "amorphous insulators on GaN and silicon carbide", "design": {"channel": "GaN", "host": "P", "guest": "Mg", "share": 0.1, "nitrogen": 0}, "what": "band alignment of amorphous P₀.₉Mg₀.₁O₂.₃₅ on GaN(0001)", "method": "The line-up is the mean of 10 stacks in r²SCAN, and the insulator's edges are the median of 6 vibrating cells in dielectric-dependent PBE0. All were quenched with the learned potential PET-MAD. The channel's edges are HSE06's, with spin–orbit coupling. The code is our DFT code, but for the channel's lattice and spin–orbit shift and the permittivity, which are VASP's. The interfaces are abrupt, with no interlayer. A stack has a gap if r²SCAN gives it over 0.3 eV at its one k-point. The others are averaged in, and the barriers are unsound if they are the majority. The optical permittivity is from r²SCAN in VASP.", "check_against_measurements": {"summary": "Barriers for holes were compared with 18 photoemission values from three groups, mostly of simple oxides on GaN. A change of insulator within one group's values was 0.63 eV off, against 1.03 eV for predicting no change, but among the metal oxides alone it was hardly better than predicting no change. Barriers for electrons failed the same check (1.6 eV off, no better than no change), and oxynitrides, the interface's own dipole and the other properties are unchecked.", "properties": {"barrier for holes": {"bar": "missed, with an error in a change of 0.63 eV, where 0.5 was allowed and predicting no change gives 1.03", "least_change_taken_as_resolved": "0.65 eV"}}, "failed": {"barrier for electrons": "an error in a change of 1.63 eV, against a bar of 0.50 and 1.60 for predicting no change"}}, "known_limit": "Against 12 measured cases on GaN and SiC, ten of this method's conduction edges were within about 0.8 eV, as often high as low. MgO's was about 3 eV too low, and that of an oxide of Al and Ti 1.5 eV too high. So a change in the barrier for electrons between insulators was no better than predicting none.", "caveats": ["By our own rule, a cell is partly crystallised if its cations' strongest Bragg peak is over half a perfect crystal's. Glassy ones have 0.15 to 0.4 of it, and some lie between.", "The hybrid's gaps of these glasses can miss those of real films by about 2 eV either way. Silica's is 9.9 eV against a measured 8.9 (Afanas'ev and Stesmans, 2000), and MgO's barriers on GaN are 2.3 eV for holes and 0.1 for electrons, against a measured 1.2 and 2.8 (Supardan and colleagues, 2019)."], "percent_of_stacks_with_a_gap": 20.0, "channel_gap_ev": 3.154, "values": {"electron_barrier_ev": null, "hole_barrier_ev": null, "insulator_gap_ev": 9.075, "density_g_cm3": 1.989, "optical_permittivity": 2.007}, "standard_errors_of_sampling": {"electron_barrier_ev": 0.282, "hole_barrier_ev": 0.279, "insulator_gap_ev": 0.156, "density_g_cm3": 0.031, "optical_permittivity": 0.019}, "partly_crystallised_but_counted_with_the_rest": {"stacks": "0 of 10", "cells_of_the_glass": "0 of 6"}, "definitions": "The barrier for holes is the channel's valence edge less the insulator's, and that for electrons is the insulator's conduction edge less the channel's. By our own rule, the glass's valence edge passes over one filled level for every 20 anions, which in oxides usually puts it 0.2 to 0.7 eV under the highest, and with nitrogen can put it further. Its conduction edge passes over up to as many empty levels that are spread over fewer than ten atoms.", "notes_on_the_results": {"why_null": "Most of this design's stacks have no gap, so charge can cross their interfaces and pin the line-up. The mean barriers are left null, as are those of each stack with no gap."}, "run_times": ["r²SCAN and HSE06 on the channel's crystal in our DFT code (4 atoms): 11 s on 16 vCPUs (Intel Xeon).", "melt, quench and vibrations of the glass with PET-MAD, 6 runs (111 atoms): 1,354 to 2,381 s each on 4 vCPUs (AMD EPYC, Intel Xeon).", "r²SCAN relaxation of the glass in our DFT code, 6 runs (111 atoms): 363 to 863 s each on 16 vCPUs (AMD EPYC, Intel Xeon).", "levels of the glass in our DFT code, once with HSE06 and twice with dielectric-dependent PBE0, 6 runs (111 atoms): 276 to 502 s each on 16 vCPUs (AMD EPYC, Intel Xeon).", "melt and quench of the insulator on the channel with PET-MAD, 10 runs (288 atoms): 919 to 1,738 s each on 16 vCPUs (AMD EPYC, Intel Xeon).", "r²SCAN relaxation of the stack in our DFT code, 10 runs (378 atoms): 528 to 1,301 s each on 16 vCPUs (AMD EPYC, Intel Xeon)."]}